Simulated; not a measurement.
{"formula": "CsBa2SnS4Cl", "space_group": "P2_1/c", "property": "relaxed structure and ground state", "method": {"name": "r²SCANh", "program": "dft", "in_general": "The crystal is relaxed with density functional theory in a plane-wave PAW code, using r²SCANh, a hybrid of r²SCAN with a tenth of exact exchange, with spin. DFT starts from a learned potential's guess (PET-MAD or PET-OMat) where that lies near the starting structure, and from the starting structure too where the guess goes far. A few collinear magnetic orders are tried wherever a moment survives, and the relaxation keeps the starting symmetry unless such an order lowers it. All this is at 0 K, for perfectly ordered crystals, without zero-point energy, spin–orbit coupling, a Hubbard U or long-range dispersion forces. Here r²SCAN relaxes each crystal first and searches its magnetic orders. r²SCANh then relaxes it again on a coarser k-mesh, and its energy is corrected to the usual mesh by the change that r²SCAN shows between the two. That leaves an error of about 2 meV per atom in an insulator, and up to 20 in a metal. Where both functionals give a crystal no moments and a gap of over 0.15 eV, and r²SCAN shows that the coarser mesh displaces its structure, that is corrected in the same way."}, "values": {"volume_Å3_per_atom": 31.37, "density_g_per_cm3": 4.06, "formation_energy_eV_per_atom": -1.859, "band_gap_eV": 3.82, "least_direct_gap_eV": 3.82, "magnetic_order": "none"}, "structure": {"cell": {"a": 10.026, "b": 8.893, "c": 12.668, "beta": 90.88}, "sites": [["Cs", "4e", 0.0222, 0.0859, 0.3279], ["Ba", "4e", 0.2481, 0.6016, 0.4773], ["Ba", "4e", 0.4793, 0.0952, 0.3216], ["Sn", "4e", 0.2586, 0.1874, 0.5991], ["S", "4e", 0.0618, 0.1761, 0.0585], ["S", "4e", 0.2818, 0.126, 0.7825], ["S", "4e", 0.2842, 0.5372, 0.9996], ["S", "4e", 0.4452, 0.1584, 0.0626], ["Cl", "4e", 0.2853, 0.6693, 0.7243]], "relaxed_in": "r²SCANh", "starting_structure": "a measured one from the Crystallography Open Database", "before_relaxation": {"space_group": "P2_1/c", "cell": {"a": 9.946, "b": 8.793, "c": 12.532, "beta": 90.75}, "sites": [["Cs", "4e", 0.0214, 0.0842, 0.3283], ["Ba", "4e", 0.2477, 0.602, 0.4766], ["Ba", "4e", 0.4796, 0.0921, 0.3224], ["Sn", "4e", 0.2576, 0.1886, 0.5996], ["S", "4e", 0.0596, 0.1749, 0.0592], ["S", "4e", 0.2813, 0.1278, 0.7847], ["S", "4e", 0.2826, 0.5386, 0.9997], ["S", "4e", 0.4465, 0.1598, 0.0626], ["Cl", "4e", 0.2836, 0.6718, 0.726]]}}, "measured": ["Measured at 153 K: a = 9.946 Å, b = 8.793 Å, c = 12.532 Å and β = 90.75° (Li et al., Journal of Solid State Chemistry, 2015; COD 1561913). The relaxed volume is 3.0% larger. In the measured cell, the relaxed fractional coordinates put every atom within 0.04 Å of its measured place."], "notes_on_the_results": {"notes": ["Relaxed CsBa₂SnS₄Cl: space group P2_1/c, 36 atoms in the primitive cell, 31.37 Å³ per atom, 4.06 g/cm³", "Neighbours: Cs has 7 S at 3.53 to 4.01 Å, 2 Cl at 3.73 and 3.82 Å and 1 Sn at 3.84 Å. Ba1 has 6 S at 3.16 to 3.27 Å and 2 Cl at 3.20 and 3.82 Å. Ba2 has 6 S at 3.21 to 3.78 Å, 2 Cl at 3.21 and 3.28 Å and 1 Sn at 3.76 Å [1 more S at 4.22 Å]. Sn has 4 S (2 at 2.37, 1 at 2.38 and 1 at 2.39 Å) [SnS₄ tetrahedron, angles 105 to 114°]. S1 has 1 Sn at 2.37 Å, 2 Ba at 3.20 and 3.27 Å and 3 Cs (1 at 3.53, 1 at 3.62 and 1 at 4.01 Å). S2 and S3 have 1 Sn at 2.38 to 2.39 Å, 3 Ba at 3.21 to 3.38 Å and 2 Cs at 3.56 to 3.83 Å. S4 has 1 Sn at 2.37 Å and 4 Ba (3 at 3.16 to 3.34 and 1 at 3.78 Å). Cl has 4 Ba (3 at 3.20 to 3.28 and 1 at 3.82 Å) and 2 Cs at 3.73 and 3.82 Å.", "Formation energy: −1.859 eV per atom, from bcc Cs (space group Im-3m), bcc Ba (space group Im-3m), grey Sn (space group Fd-3m), orthorhombic S₈ (space group Fddd) and Cl₂ molecules.", "Magnetism: no moments.", "r²SCAN had relaxed the crystal to 31.47 Å³ per atom.", "Band gap (r²SCANh): 3.82 eV, direct, at Γ. On this structure r²SCAN's gap is 3.19 eV, and direct."]}, "run_times": {"this_calculation": ["The learned potential PET-MAD, first guess at the structure, which DFT may not use (36 atoms): 11 s on 4 vCPUs (Intel Xeon).", "r²SCAN single point, 3 runs (36 atoms): from 13 s to 21 s (both of those: 36 k-points) on 16 vCPUs, summing to 53 s.", "r²SCAN single point (36 atoms, 4 k-points): 15 s on 4 vCPUs (AMD EPYC).", "r²SCAN relaxation (36 atoms, 12 k-points, 5 steps): 14 s on 16 vCPUs (AMD EPYC).", "r²SCANh relaxation (36 atoms, 4 k-points, 5 steps): 4.4 min on 32 vCPUs (Intel Xeon).", "r²SCAN single point with band energies, 3 runs (36 atoms, 12 k-points): from 19 s (bands at 10 k-points) to 44 s (bands at 28 k-points) on 16 vCPUs (Intel Xeon), summing to 97 s.", "r²SCANh single point with band energies (36 atoms, 4 k-points, bands at 2 k-points): 38 s on 32 vCPUs (Intel Xeon).", "Together these used 3.4 vCPU-hours."]}}